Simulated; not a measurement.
{"material": "amorphous Be₀.₆Mg₀.₄O₀.₇₃N₀.₁₈ on monolayer MoS₂", "family": "amorphous insulators on monolayer channels", "design": {"channel": "MoS2", "host": "Be", "guest": "Mg", "share": 0.4, "nitrogen": 0.2}, "what": "one cell of amorphous Be₀.₆Mg₀.₄O₀.₇₃N₀.₁₈", "formula": "Be46Mg31N14O56", "method": "Quenched from the melt with the learned potential PET-MAD, which also gave the vibrations, and relaxed with its cell in r²SCAN (our DFT code). The gap with vibrations is from one snapshot, so its difference from the gap at rest is noisy. A gap is at Γ. It passes over one filled level for every 20 anions, and up to as many empty ones that are spread over fewer than ten atoms. The optical permittivity is from r²SCAN in VASP.", "check_against_measurements": {"summary": "This method failed its check, against 20 barriers for holes by photoemission on MoS₂ and WS₂ of one or more layers. A change of insulator was 1.31 eV off (root mean square), where 0.5 was allowed and predicting no change gives 1.28. The values were 1.0 eV off, and the worst, one each of TiO₂ and ZnO, 2.5 eV. Three changes of channel on silica were 0.95 eV off, against 0.57. Six conduction edges by internal photoemission were from 0.4 eV too low to 1.4 eV too high. These figures are from before hydrogen was tethered to the anions in the melt. The channel's gap, which the barrier for electrons subtracts, is unchecked, as are the density, the permittivity and the bonds.", "properties": {}}, "caveats": ["By our own rule, a cell is partly crystallised if its cations' strongest Bragg peak is over half a perfect crystal's. Glassy ones have 0.15 to 0.4 of it, and some lie between.", "The hybrid's gaps of these glasses can miss those of real films by about 2 eV either way. Silica's is 9.9 eV against a measured 8.9 (Afanas'ev and Stesmans, 2000)."], "quench_ps": 14.4, "partly_crystallised": false, "density_g_cm3": 2.504, "optical_permittivity_zz": 2.961, "gap_ev": {"r2scan": 3.331, "hse06": 4.197, "dielectric_dependent_pbe0": 5.645, "dielectric_dependent_pbe0_with_vibrations": 5.526}, "cations": {"Be": {"anions_around": 3.326, "median_bond_angstrom": 1.602}, "Mg": {"anions_around": 4.548, "median_bond_angstrom": 2.056}}, "largest_force_left_ev_angstrom": 0.041, "structure_from_learned_potential": {"lattice_angstrom": [[11.467, 0.0, 0.0], [0.0, 11.467, 0.0], [0.0, 0.0, 11.467]], "sites_fractional": [["Mg", 0.2152, 0.3554, 0.5474], ["Be", 0.21, 0.9286, 0.993], ["O", 0.5303, 0.4639, 0.3239], ["O", 0.1881, 0.0204, 0.3999], ["O", 0.6232, 0.8368, 0.2864], ["N", 0.0341, 0.6037, 0.2189], ["O", 0.2027, 0.377, 0.7217], ["Mg", 0.8761, 0.7204, 0.8741], ["O", 0.8243, 0.8037, 0.7011], ["Be", 0.8498, 0.0897, 0.9382], ["Be", 0.4191, 0.4879, 0.5421], ["Be", 0.4963, 0.5886, 0.3783], ["O", 0.4897, 0.5647, 0.6333], ["Be", 0.6999, 0.8472, 0.7044], ["Be", 0.1147, 0.7077, 0.2606], ["Be", 0.3012, 0.3573, 0.818], ["O", 0.8377, 0.7597, 0.2017], ["Mg", 0.6757, 0.2724, 0.5738], ["O", 0.4288, 0.3457, 0.138], ["Mg", 0.2316, 0.9468, 0.7211], ["O", 0.9327, 0.1519, 0.0348], ["O", 0.2639, 0.1125, 0.6529], ["Mg", 0.1829, 0.8378, 0.4336], ["O", 0.2215, 0.6031, 0.6575], ["Be", 0.4822, 0.1188, 0.3216], ["Be", 0.9642, 0.3108, 0.5925], ["Mg", 0.5981, 0.2941, 0.152], ["O", 0.7331, 0.0213, 0.9983], ["Be", 0.1377, 0.1854, 0.6695], ["Be", 0.9248, 0.8521, 0.2542], ["Be", 0.9541, 0.5118, 0.1616], ["O", 0.5755, 0.2428, 0.3295], ["O", 0.2251, 0.013, 0.8786], ["Mg", 0.6096, 0.4758, 0.7214], ["Mg", 0.9666, 0.9275, 0.0404], ["Be", 0.6682, 0.1386, 0.2691], ["Mg", 0.0856, 0.1051, 0.9428], ["Be", 0.3273, 0.7661, 0.8628], ["O", 0.0033, 0.6529, 0.5474], ["Be", 0.2465, 0.5094, 0.7434], ["O", 0.4408, 0.7019, 0.9037], ["Be", 0.4663, 0.9784, 0.116], ["Be", 0.3062, 0.4263, 0.1529], ["Be", 0.0986, 0.7634, 0.9314], ["O", 0.5895, 0.6606, 0.449], ["Be", 0.0717, 0.3877, 0.0522], ["Be", 0.6556, 0.1135, 0.0776], ["Be", 0.9538, 0.6796, 0.1221], ["N", 0.5131, 0.0114, 0.4308], ["Mg", 0.959, 0.899, 0.7349], ["Be", 0.2421, 0.5408, 0.379], ["O", 0.039, 0.7658, 0.809], ["Mg", 0.3617, 0.6912, 0.6117], ["O", 0.6536, 0.9364, 0.7994], ["Be", 0.4419, 0.566, 0.8737], ["Mg", 0.3991, 0.3375, 0.3432], ["Be", 0.281, 0.4893, 0.9874], ["Be", 0.5297, 0.7674, 0.2083], ["N", 0.7513, 0.1873, 0.1699], ["O", 0.5807, 0.202, 0.99], ["Mg", 0.6207, 0.3583, 0.918], ["O", 0.5686, 0.5209, 0.8837], ["O", 0.9502, 0.9995, 0.8793], ["N", 0.3252, 0.4907, 0.8571], ["Be", 0.9068, 0.5071, 0.9442], ["N", 0.6462, 0.3015, 0.7497], ["Mg", 0.7056, 0.6809, 0.3074], ["O", 0.1241, 0.9907, 0.0782], ["Be", 0.0495, 0.5261, 0.5538], ["Be", 0.6131, 0.37, 0.3709], ["O", 0.5946, 0.7918, 0.6318], ["O", 0.989, 0.3804, 0.1629], ["O", 0.3837, 0.0457, 0.0329], ["O", 0.3454, 0.5523, 0.0881], ["O", 0.9304, 0.0428, 0.6514], ["Mg", 0.968, 0.6565, 0.3755], ["O", 0.3679, 0.5759, 0.4496], ["Mg", 0.8532, 0.3059, 0.0821], ["O", 0.8752, 0.5534, 0.8248], ["Be", 0.7098, 0.908, 0.9204], ["Be", 0.7468, 0.5155, 0.4931], ["O", 0.129, 0.4772, 0.4527], ["N", 0.8621, 0.5706, 0.0654], ["N", 0.0785, 0.2344, 0.5498], ["Mg", 0.8377, 0.6923, 0.5744], ["O", 0.2688, 0.4372, 0.2845], ["Be", 0.8509, 0.0477, 0.3331], ["O", 0.44, 0.0471, 0.795], ["O", 0.3455, 0.2386, 0.8533], ["O", 0.9718, 0.4415, 0.6409], ["Mg", 0.0841, 0.9899, 0.2476], ["O", 0.7185, 0.0398, 0.3584], ["N", 0.0444, 0.8241, 0.3182], ["N", 0.2316, 0.7923, 0.9626], ["Mg", 0.497, 0.8871, 0.7471], ["O", 0.3546, 0.8038, 0.4731], ["O", 0.0604, 0.1881, 0.786], ["O", 0.8481, 0.255, 0.6245], ["O", 0.8139, 0.6089, 0.4159], ["Mg", 0.3483, 0.0514, 0.4842], ["O", 0.3505, 0.1682, 0.345], ["Be", 0.3515, 0.1456, 0.7559], ["O", 0.8212, 0.1646, 0.8293], ["Be", 0.9403, 0.1097, 0.7727], ["N", 0.559, 0.0551, 0.1954], ["Be", 0.3489, 0.7019, 0.3751], ["Be", 0.3564, 0.0331, 0.9064], ["Mg", 0.6154, 0.1212, 0.8254], ["O", 0.2049, 0.393, 0.053], ["O", 0.9268, 0.1055, 0.4299], ["O", 0.4675, 0.8424, 0.1155], ["O", 0.3835, 0.3631, 0.5202], ["Be", 0.0324, 0.1963, 0.4221], ["O", 0.7049, 0.102, 0.5736], ["O", 0.996, 0.7623, 0.0211], ["Mg", 0.7287, 0.8999, 0.1454], ["O", 0.7017, 0.3989, 0.0635], ["O", 0.2215, 0.6787, 0.3369], ["Mg", 0.0497, 0.022, 0.5276], ["O", 0.3413, 0.8171, 0.7358], ["Be", 0.5938, 0.9696, 0.3091], ["O", 0.7032, 0.3928, 0.4597], ["Be", 0.7765, 0.2545, 0.7454], ["O", 0.1193, 0.8843, 0.604], ["Be", 0.8627, 0.1075, 0.1438], ["O", 0.1097, 0.2158, 0.313], ["Be", 0.7686, 0.6966, 0.088], ["Be", 0.7291, 0.5242, 0.0944], ["Be", 0.843, 0.1183, 0.5745], ["N", 0.7409, 0.7882, 0.9781], ["N", 0.642, 0.6298, 0.1373], ["N", 0.8971, 0.9857, 0.2099], ["Be", 0.219, 0.1451, 0.3432], ["Mg", 0.4081, 0.2179, 0.0194], ["N", 0.7357, 0.5599, 0.6284], ["Mg", 0.106, 0.7208, 0.664], ["Mg", 0.3506, 0.7237, 0.0702], ["Mg", 0.0446, 0.3638, 0.7903], ["O", 0.9902, 0.3985, 0.945], ["Be", 0.6412, 0.0526, 0.4722], ["Be", 0.8504, 0.515, 0.7005], ["Mg", 0.1045, 0.3937, 0.2892], ["Mg", 0.4962, 0.5308, 0.1683], ["Be", 0.6045, 0.6452, 0.5876], ["Mg", 0.5282, 0.8293, 0.4609], ["Mg", 0.5997, 0.6799, 0.9641], ["O", 0.4477, 0.6791, 0.2764]]}, "structure_after_r2scan": {"lattice_angstrom": [[11.444, 0.145, 0.173], [0.145, 11.467, -0.221], [0.173, -0.221, 11.428]], "sites_fractional": [["Mg", 0.2153, 0.3572, 0.5487], ["Be", 0.2064, 0.9293, 0.9893], ["O", 0.536, 0.4591, 0.3162], ["O", 0.1913, 0.018, 0.4012], ["O", 0.6195, 0.8346, 0.2931], ["N", 0.0369, 0.6114, 0.2132], ["O", 0.2034, 0.378, 0.7244], ["Mg", 0.8762, 0.7208, 0.8718], ["O", 0.8257, 0.8032, 0.7054], ["Be", 0.8523, 0.0936, 0.9369], ["Be", 0.4177, 0.4879, 0.5418], ["Be", 0.4993, 0.5853, 0.3765], ["O", 0.49, 0.5639, 0.6324], ["Be", 0.7009, 0.8485, 0.7073], ["Be", 0.115, 0.7118, 0.2622], ["Be", 0.3008, 0.3591, 0.8202], ["O", 0.8375, 0.7639, 0.2052], ["Mg", 0.6785, 0.2733, 0.5743], ["O", 0.4293, 0.3454, 0.1353], ["Mg", 0.2311, 0.9452, 0.719], ["O", 0.9322, 0.1564, 0.0349], ["O", 0.2659, 0.1091, 0.6534], ["Mg", 0.1862, 0.8395, 0.4318], ["O", 0.2263, 0.6002, 0.6573], ["Be", 0.4808, 0.12, 0.3296], ["Be", 0.9648, 0.3074, 0.5912], ["Mg", 0.5981, 0.2989, 0.1554], ["O", 0.7445, 0.0233, 0.9997], ["Be", 0.1401, 0.1828, 0.666], ["Be", 0.9242, 0.8572, 0.2547], ["Be", 0.9556, 0.5174, 0.1637], ["O", 0.5677, 0.2393, 0.3332], ["O", 0.2277, 0.0136, 0.8793], ["Mg", 0.6077, 0.4773, 0.7242], ["Mg", 0.9648, 0.9311, 0.0372], ["Be", 0.6643, 0.1372, 0.2687], ["Mg", 0.0853, 0.1088, 0.9419], ["Be", 0.3261, 0.7654, 0.8591], ["O", 0.9997, 0.6507, 0.5477], ["Be", 0.2486, 0.5105, 0.7449], ["O", 0.4415, 0.7062, 0.8998], ["Be", 0.4704, 0.9725, 0.115], ["Be", 0.3078, 0.4276, 0.1499], ["Be", 0.0967, 0.7613, 0.9292], ["O", 0.5906, 0.6551, 0.4495], ["Be", 0.0738, 0.3918, 0.0524], ["Be", 0.6585, 0.1144, 0.076], ["Be", 0.9527, 0.6841, 0.1224], ["N", 0.5113, 0.0147, 0.4341], ["Mg", 0.9612, 0.8975, 0.7316], ["Be", 0.2397, 0.5396, 0.3782], ["O", 0.0389, 0.7634, 0.8071], ["Mg", 0.3621, 0.69, 0.6089], ["O", 0.6517, 0.9372, 0.8062], ["Be", 0.4419, 0.5688, 0.8757], ["Mg", 0.3995, 0.3362, 0.3386], ["Be", 0.2811, 0.4928, 0.9879], ["Be", 0.5362, 0.7571, 0.2059], ["N", 0.7475, 0.1926, 0.1735], ["O", 0.5848, 0.2004, 0.9895], ["Mg", 0.6192, 0.3597, 0.9211], ["O", 0.5688, 0.5232, 0.8898], ["O", 0.9553, 0.0022, 0.8749], ["N", 0.3267, 0.4942, 0.8565], ["Be", 0.9059, 0.5076, 0.9458], ["N", 0.6445, 0.3033, 0.7507], ["Mg", 0.7085, 0.6814, 0.3095], ["O", 0.1206, 0.9948, 0.0765], ["Be", 0.0399, 0.5217, 0.5488], ["Be", 0.6117, 0.3653, 0.3721], ["O", 0.5999, 0.7927, 0.6313], ["O", 0.9902, 0.3843, 0.1657], ["O", 0.3919, 0.0415, 0.0306], ["O", 0.3469, 0.555, 0.0881], ["O", 0.9287, 0.0398, 0.649], ["Mg", 0.9688, 0.6591, 0.3754], ["O", 0.3678, 0.5738, 0.4487], ["Mg", 0.8522, 0.3097, 0.0899], ["O", 0.8728, 0.5501, 0.8265], ["Be", 0.7115, 0.9105, 0.924], ["Be", 0.7467, 0.5124, 0.4898], ["O", 0.1269, 0.4732, 0.4507], ["N", 0.8606, 0.5726, 0.0696], ["N", 0.0832, 0.2317, 0.5473], ["Mg", 0.8331, 0.6894, 0.5769], ["O", 0.2681, 0.4352, 0.2821], ["Be", 0.8485, 0.0519, 0.3323], ["O", 0.4409, 0.0462, 0.7924], ["O", 0.3437, 0.2401, 0.8557], ["O", 0.9692, 0.4396, 0.6376], ["Mg", 0.0803, 0.9966, 0.2462], ["O", 0.7167, 0.0423, 0.3587], ["N", 0.0416, 0.831, 0.3238], ["N", 0.2282, 0.7924, 0.9604], ["Mg", 0.4974, 0.8832, 0.7511], ["O", 0.3548, 0.8032, 0.4748], ["O", 0.0601, 0.1879, 0.7826], ["O", 0.8491, 0.2535, 0.6244], ["O", 0.8157, 0.6041, 0.4132], ["Mg", 0.345, 0.0541, 0.4888], ["O", 0.3482, 0.168, 0.3453], ["Be", 0.3503, 0.1435, 0.7577], ["O", 0.8216, 0.1681, 0.8303], ["Be", 0.9422, 0.1105, 0.7701], ["N", 0.566, 0.0467, 0.1929], ["Be", 0.3489, 0.6984, 0.3763], ["Be", 0.3584, 0.0303, 0.9056], ["Mg", 0.6153, 0.1221, 0.8186], ["O", 0.2073, 0.3959, 0.0519], ["O", 0.9257, 0.1051, 0.4305], ["O", 0.4677, 0.8359, 0.1186], ["O", 0.3834, 0.3637, 0.5171], ["Be", 0.0336, 0.191, 0.4219], ["O", 0.7042, 0.1007, 0.5772], ["O", 0.9924, 0.7634, 0.02], ["Mg", 0.7273, 0.9056, 0.1503], ["O", 0.6993, 0.4029, 0.0664], ["O", 0.2193, 0.6784, 0.3406], ["Mg", 0.0461, 0.0136, 0.5217], ["O", 0.3426, 0.8167, 0.7347], ["Be", 0.5906, 0.9682, 0.3115], ["O", 0.7043, 0.3885, 0.4567], ["Be", 0.7757, 0.2551, 0.7467], ["O", 0.119, 0.8819, 0.6046], ["Be", 0.8596, 0.1099, 0.1423], ["O", 0.1078, 0.204, 0.3072], ["Be", 0.7681, 0.7003, 0.089], ["Be", 0.7269, 0.5291, 0.0953], ["Be", 0.8429, 0.1161, 0.5744], ["N", 0.7395, 0.7913, 0.9822], ["N", 0.6391, 0.6384, 0.1392], ["N", 0.8963, 0.989, 0.2068], ["Be", 0.2199, 0.1388, 0.3436], ["Mg", 0.4116, 0.2148, 0.0175], ["N", 0.7343, 0.5584, 0.6284], ["Mg", 0.1067, 0.7166, 0.6588], ["Mg", 0.3463, 0.727, 0.068], ["Mg", 0.0436, 0.3652, 0.7881], ["O", 0.9946, 0.4023, 0.9463], ["Be", 0.6392, 0.0535, 0.4753], ["Be", 0.8475, 0.5131, 0.7001], ["Mg", 0.1069, 0.3821, 0.289], ["Mg", 0.4967, 0.5322, 0.1655], ["Be", 0.6049, 0.6419, 0.5877], ["Mg", 0.528, 0.8286, 0.4591], ["Mg", 0.5972, 0.6873, 0.9673], ["O", 0.4499, 0.6753, 0.2793]]}, "run_times": ["r²SCAN and HSE06 on the channel in our DFT code, 2 runs (3 to 12 atoms): 8 to 30 s each on 16 vCPUs (AMD EPYC, Intel Xeon).", "melt, quench and vibrations of the glass with PET-MAD, 6 runs (147 atoms): 3,149 to 3,360 s each on 4 vCPUs (AMD EPYC).", "r²SCAN relaxation of the glass in our DFT code, 6 runs (147 atoms): 102 to 812 s each on 16 vCPUs (AMD EPYC, Intel Xeon).", "levels of the glass in our DFT code, once with HSE06 and twice with dielectric-dependent PBE0, 6 runs (147 atoms): 258 to 689 s each on 16 vCPUs (AMD EPYC, Intel Xeon).", "melt and quench of the film with PET-MAD, 16 runs (174 atoms): 2,611 to 4,003 s each on 4 vCPUs (AMD EPYC).", "relaxation of the sheet on the film with PET-MAD and D3, 16 runs (210 atoms): 623 to 987 s each on 4 vCPUs (AMD EPYC).", "r²SCAN+rVV10 relaxation of the stack in our DFT code, 16 runs (210 atoms): 82 to 425 s each on 16 vCPUs (AMD EPYC, Intel Xeon)."]}